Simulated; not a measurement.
{"formula": "Sb4Te2Se", "space_group": "R-3m", "property": "plasma frequency and Fermi velocity", "method": {"name": "r²SCAN+rVV10", "program": "The DFT code and BoltzTraP2 26.3.1", "known_error": "In our tests on 28 metals, its plasma frequencies missed the measured ones by 13% in the median and were mostly too high, most of all in the magnets Fe and FeSn, at 1.7 and 2.6 times the measured."}, "notes": ["BoltzTraP2 interpolated the bands from 9292 irreducible k-points. The sums over the Fermi surface are at 300 K, without spin–orbit coupling. The plasma frequency is Drude's, unscreened. All electrons are taken to have one mean free path λ, which isn't calculated. Correlations that make electrons heavier are left out."], "caution": "Some of these results are doubtful; see the notes after them.", "values": {"plasma_frequency_eV": 0.68, "rms_fermi_velocity_1e5_m_per_s": 3.99, "resistivity_times_mean_free_path_1e-16_ohm_m2": 467, "lowest_plasma_frequency_eV": 0.48, "highest_plasma_frequency_eV": 0.76, "resistivity_times_mean_free_path_along_best_axis_1e-16_ohm_m2": 383, "resistivity_times_mean_free_path_along_worst_axis_1e-16_ohm_m2": 830}, "structure": {"cell": {"a": 4.236, "c": 83.889}, "sites": [["Sb", "6c", 0, 0, 0.0328], ["Sb", "6c", 0, 0, 0.2473], ["Sb", "6c", 0, 0, 0.319], ["Sb", "6c", 0, 0, 0.4613], ["Te", "6c", 0, 0, 0.1849], ["Te", "6c", 0, 0, 0.3988], ["Se", "6c", 0, 0, 0.1069]], "relaxed_in": "r²SCAN+rVV10", "starting_structure": "a calculated one, made by putting other elements into a structure from the Materials Project or the Crystallography Open Database and relaxing it with the learned potential PET-OMat"}, "ground_state": {"method": "r²SCAN+rVV10", "program": "dft", "energy_above_hull_meV_per_atom": 4, "magnetic_order": "none"}, "notes_on_the_results": {"notes": ["The plasma frequency is 0.76 eV in the ab plane and 0.48 along c, with a root mean square of 0.68. On their own k-mesh, these sums have 0.034 states per eV and atom at the Fermi level.", "The resistivity times λ is 383 × 10⁻¹⁶ Ω m² in the ab plane and 830 along c, with a harmonic mean of 467.", "These figures aren't quite converged: between the two densest k-meshes that were used, the lowest, the middle and the highest plasma frequency differ by 0.02, 0.03 and 0.03 eV, and their root mean square by 5%.", "In this method it has few carriers, whose number rests on a slight overlap of the bands, so these figures are only rough.", "The remaining notes are on the crystal's structure and ground state.", "The ground state's bands, in r²SCAN+rVV10, touch or overlap only slightly, and that functional can close a real gap.", "Spin–orbit coupling takes the ground state's density of states at the Fermi level from 0.04 to 0.08 per eV per atom."]}, "run_times": {"this_property": ["r²SCAN+rVV10 single point with band energies, 21 runs (14 atoms, 121 k-points): from 11 s (bands at 30 k-points) to 3.2 min (bands at 1,328 k-points) on 16 vCPUs (AMD EPYC), summing to 31 min.", "BoltzTraP2, band interpolation and Boltzmann transport, 6 runs (14 atoms, 6 bands): from 2 s (30 irreducible k-points) to 62 s (2,893 irreducible k-points) on 4 vCPUs (AMD EPYC), summing to 81 s.", "BoltzTraP2, band interpolation and Boltzmann transport (14 atoms, 6 bands, 9,292 irreducible k-points): 5.9 min on 32 vCPUs (AMD EPYC).", "Together these used 11 vCPU-hours."]}}